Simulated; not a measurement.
{"formula": "RbK2AlF6", "space_group": "P2_1/c", "property": "band gap", "method": {"name": "HSE06, without phonons or spin–orbit coupling, but for the values that name the coupling", "program": "dft"}, "notes": ["Coordinates of k are in the reciprocal axes of the conventional cell."], "values": {"band_gap_eV": 8.65, "gap_type": "indirect", "valence_top_at": "zone-boundary point k = (0.5, 0, 0)", "conduction_bottom_at": "Γ", "least_direct_gap_eV": 8.76, "least_direct_gap_at": "Γ", "band_gap_with_spin_orbit_eV": 8.65}, "structure": {"cell": {"a": 6.027, "b": 6.322, "c": 10.46, "beta": 124.88}, "sites": [["Rb", "2a", 0, 0, 0], ["K", "4e", 0.2298, 0.0496, 0.7457], ["Al", "2d", 0.5, 0, 0.5], ["F", "4e", 0.2164, 0.1582, 0.4615], ["F", "4e", 0.2834, 0.7352, 0.929], ["F", "4e", 0.4057, 0.0555, 0.3045]], "relaxed_in": "r²SCAN", "starting_structure": "a calculated one from the Alexandria database"}, "ground_state": {"method": "r²SCAN", "program": "dft", "energy_above_hull_meV_per_atom": 32, "band_gap_eV": 7.3, "magnetic_order": "none"}, "notes_on_the_results": {"notes": ["Spin–orbit coupling doesn't change the gap in r²SCAN on this structure, and so is taken not to change HSE06's."], "on_the_method": {"known_error": "In our tests on 19 halides to which it gave over 6 eV, HSE06 was 2 eV narrower than the measured gap on average."}}, "run_times": {"this_property": ["HSE06 single point with band energies (20 atoms, 18 k-points, bands at 7 k-points): 13 s on 16 vCPUs (AMD EPYC).", "r²SCAN+SOC single point with band energies (20 atoms, 36 k-points, with a search for the band edges over many further k-points): 46 s on 16 vCPUs (Intel Xeon).", "Together these used 16 vCPU-minutes.", "Of these, the runs added for a study of the band edges with spin–orbit coupling (methods run: r²SCAN+SOC) used 12 vCPU-minutes.", "A calculation may also rest on runs that weren't added for it."]}}